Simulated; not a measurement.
{"formula": "NiIrSi", "space_group": "Pnma", "property": "orbital make-up of the electronic states", "method": {"name": "r²SCAN, with Löwdin's projections of the states", "program": "our DFT code", "known_error": "In our tests on 61 crystals, our DFT code and VASP agreed within 0.05 eV on a centre and 1 point on a share nine times in ten, but another choice of orbitals often changes a share by 10 to 60% of itself, and typically moves a centre by 0.1 eV, or by 0.3 for an early metal's d and 0.7 for a metal's p."}, "notes": ["Our DFT code projects the states on free atoms' orbitals, made orthogonal by Löwdin's method, and our own script averages over energy, so counts and shares are approximate.", "A shell's centre is the mean energy of the middle 80% of its filled states, over all its element's atoms, and its marks are the means around their 10% and 90% points. Its count includes its share of the bonds, so a formally empty shell has one too.", "Energies are from the Fermi level, and states are counted down to −12 eV, or −17 for Si 3p. A shell may have gaps between its marks, so its centre is a mean and needn't be a level. Weight in a distant band can pull a mark far out, and the centre too.", "Densities of states are of both spins, and are converged to about 5%, except beside narrow peaks and in dips. Those at the Fermi level are averaged over about 0.1 eV, so beside a steep edge they take in its tail.", "The rest of the states lies in shells that aren't named, such as most elements' outer s, or in no orbital, as between the atoms. Most metals' empty p shells aren't projected on, so their neighbours' counts and shares take in part of that weight.", "These states are calculated without spin–orbit coupling, which would split Ir 5d."], "values": {"filled_shells": {"Ni 3d": {"electrons_per_atom": 8.9, "centre_eV": -2.03, "lower_mark_eV": -4.2, "upper_mark_eV": -0.7}, "Ir 5d": {"electrons_per_atom": 8.1, "centre_eV": -3.74, "lower_mark_eV": -6.7, "upper_mark_eV": -1.0}, "Si 3p": {"electrons_per_atom": 2.9, "centre_eV": -5.35, "lower_mark_eV": -8.3, "upper_mark_eV": -1.9}}, "states_at_the_fermi_level_per_eV_per_atom": 0.66, "mean_states_per_eV_per_atom_in_ranges_from_the_fermi_level": {"−1.5 to 0 eV": 1.0, "−0.3 to 0 eV": 0.69, "0 to 0.3 eV": 0.48, "0 to 1.5 eV": 0.33}, "shares_at_the_fermi_level_percent": {"Ni 3d": 47, "Ir 5d": 33, "Si 3p": 11, "the rest": 9}, "states_at_the_fermi_level_per_eV_per_atom_of_its_element": {"Ni 3d": 0.93, "Ir 5d": 0.67, "Si 3p": 0.22}}, "structure": {"cell": {"a": 5.099, "b": 3.858, "c": 7.426}, "sites": [["Ni", "4c", 0.0317, 0.25, 0.2094], ["Ir", "4c", 0.1814, 0.25, 0.5651], ["Si", "4c", 0.2011, 0.25, 0.8898]], "relaxed_in": "r²SCAN", "starting_structure": "a calculated one from the Alexandria database"}, "ground_state": {"method": "r²SCAN", "program": "our DFT code", "energy_above_hull_meV_per_atom": 44, "magnetic_order": "none"}, "notes_on_the_results": {"notes": ["Within 1.5 eV of the Fermi level the density of states, per eV and atom and averaged over about 0.1 eV, is highest (1.74) at the lower end of that range. Within 1.5 eV of the Fermi level it is lowest (0.21) at +0.70 eV.", "The remaining notes are on the crystal's structure and ground state.", "The crystal lies 44 meV per atom above another structure of this formula, one from OQMD in space group F-43m."]}, "run_times": {"this_property": ["Our DFT code, r²SCAN single point with density of states (12 atoms, 315 k-points, 1,989-point k-mesh for the density of states): 27 s on 16 vCPUs (AMD EPYC)."]}}